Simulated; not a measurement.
{"formula": "Pr3Al4Si6", "space_group": "P-3m1", "property": "phonon spectrum", "method": {"name": "harmonic phonons by finite displacements in r²SCAN", "program": "Our DFT code for the forces and phonopy 4.13 for the interpolation, with our own scripts for the force constants and sums", "known_error": "In our tests on crystals that r²SCAN makes metals without moments, the entropy at 298 K was typically 2% from the measured one and at worst 13% too low (13 crystals), the highest optical frequency at Γ, without any longitudinal shift, typically 4% and at worst 14% (14), and the zone's boundary wasn't tested."}, "notes": ["The force constants are from frozen waves at 8 distinct wavevectors, on a superlattice that is at least 14 Å across. The softest waves were calculated again with more k-points.", "The electrons are smeared by 0.15 eV, which weakens any anomaly that comes from the Fermi surface.", "The sums over the modes are given whether or not the crystal survives to each temperature, and leave out anharmonicity, thermal expansion and the electrons' part.", "The sums also lack the part of the 4f electrons that are held in the core.", "The k-points can move a metal's low modes far: in our tests a denser mesh raised one by half in one metal, and made a large imaginary one real in another.", "An instability that the Fermi surface causes between the calculated wavevectors could be missed, as could a weak one to a uniform strain.", "The Debye temperature is that of a Debye spectrum with the same mean frequency, and can lie far from the usual one, which rests on the sound waves.", "The dispersion's lines are in the reciprocal axes of the conventional cell, and run from Γ up to the wave that doubles the primitive cell. A point with * is interpolated, which is least sure for the lowest branches, and can make a real mode imaginary.", "Our tests of these vibrations against measurement had no crystal with a partly filled 4f shell in the core.", "The remaining notes are on the crystal's structure and ground state.", "Pr is calculated as trivalent, with its 4f electrons held in the core, so their moment and levels are left out. Its PAW file is pslibrary's, regenerated with an added f projector that was set by agreement with VASP."], "structure": {"cell": {"a": 4.184, "c": 18.192}, "sites": [["Pr", "1a", 0, 0, 0], ["Pr", "2c", 0, 0, 0.388], ["Al", "2d", "1/3", "2/3", 0.14], ["Al", "2d", "1/3", "2/3", 0.7566], ["Si", "2d", "1/3", "2/3", 0.2793], ["Si", "2d", "1/3", "2/3", 0.503], ["Si", "2d", "1/3", "2/3", 0.8961]], "relaxed_in": "r²SCAN", "starting_structure": "a calculated one from the Materials Project"}, "values": {"has_imaginary_modes": false, "highest_frequency_cm-1": 386, "optical_frequencies_at_gamma_cm-1": [53, 53, 71, 71, 83, 107, 124, 124, 133, 133, 150, 150, 161, 161, 161, 168, 180, 180, 200, 237, 237, 250, 340, 341, 344, 349, 356, 356, 374, 374, 375, 375, 381, 381, 383, 383], "frequencies_at_zone_boundary_cm-1": {"A": [30, 30, 34, 34, 48, 53, 78, 78, 118, 121, 121, 139, 139, 147, 147, 154, 162, 162, 169, 180, 180, 201, 236, 237, 251, 339, 340, 344, 345, 351, 351, 374, 374, 374, 374, 381, 381, 382, 382], "M": [92, 97, 98, 103, 107, 109, 111, 117, 120, 136, 140, 166, 167, 170, 172, 175, 190, 192, 220, 233, 249, 249, 265, 268, 270, 321, 323, 331, 340, 344, 360, 361, 362, 364, 365, 367, 367, 373, 375], "L": [94, 95, 98, 104, 107, 109, 111, 116, 120, 135, 141, 167, 168, 168, 171, 176, 191, 191, 220, 233, 249, 249, 266, 268, 270, 322, 323, 330, 342, 343, 360, 361, 363, 364, 366, 366, 368, 373, 375]}, "dispersion_cm-1": {"(ζ, 0, 0)": {"ζ = 0": [0, 0, 0, 53, 53, 71, 71, 83, 107, 124, 124, 133, 133, 150, 150, 161, 161, 161, 168, 180, 180, 200, 237, 237, 250, 340, 341, 344, 349, 356, 356, 374, 374, 375, 375, 381, 381, 383, 383], "ζ = 1/4*": [63, 74, 74, 80, 86, 95, 100, 109, 115, 128, 139, 155, 159, 162, 166, 171, 174, 178, 200, 203, 205, 210, 237, 238, 248, 328, 330, 340, 341, 355, 361, 367, 369, 371, 373, 376, 378, 379, 379], "ζ = 1/2": [92, 97, 98, 103, 107, 109, 111, 117, 120, 136, 140, 166, 167, 170, 172, 175, 190, 192, 220, 233, 249, 249, 265, 268, 270, 321, 323, 331, 340, 344, 360, 361, 362, 364, 365, 367, 367, 373, 375]}, "(ζ, ζ, 0)": {"ζ = 0": [0, 0, 0, 53, 53, 71, 71, 83, 107, 124, 124, 133, 133, 150, 150, 161, 161, 161, 168, 180, 180, 200, 237, 237, 250, 340, 341, 344, 349, 356, 356, 374, 374, 375, 375, 381, 381, 383, 383], "ζ = 1/3": [103, 104, 104, 106, 106, 107, 107, 113, 120, 139, 163, 163, 175, 175, 178, 178, 199, 200, 230, 230, 251, 251, 257, 257, 300, 300, 319, 319, 320, 320, 356, 358, 358, 361, 361, 372, 375, 379, 386], "ζ = 1/2": [92, 97, 98, 103, 107, 109, 111, 117, 120, 136, 140, 166, 167, 170, 172, 175, 190, 192, 220, 233, 249, 249, 265, 268, 270, 321, 323, 331, 340, 344, 360, 361, 362, 364, 365, 367, 367, 373, 375]}, "(0, 0, ζ)": {"ζ = 0": [0, 0, 0, 53, 53, 71, 71, 83, 107, 124, 124, 133, 133, 150, 150, 161, 161, 161, 168, 180, 180, 200, 237, 237, 250, 340, 341, 344, 349, 356, 356, 374, 374, 375, 375, 381, 381, 383, 383], "ζ = 1/4*": [16, 16, 25, 46, 46, 72, 75, 75, 113, 122, 122, 136, 136, 149, 149, 158, 162, 162, 169, 180, 180, 200, 236, 237, 250, 340, 340, 344, 347, 353, 353, 374, 374, 375, 375, 381, 381, 382, 382], "ζ = 1/2": [30, 30, 34, 34, 48, 53, 78, 78, 118, 121, 121, 139, 139, 147, 147, 154, 162, 162, 169, 180, 180, 201, 236, 237, 251, 339, 340, 344, 345, 351, 351, 374, 374, 374, 374, 381, 381, 382, 382]}}, "density_of_states": {"bin_width_cm-1": 20, "percent_of_modes": [0, 0, 1, 2, 7, 12, 3, 6, 9, 6, 3, 5, 6, 2, 0, 2, 7, 8, 17, 3]}, "mean_frequency_cm-1": 230, "mean_frequency_by_element_cm-1": {"Pr": 109, "Al": 254, "Si": 275}, "debye_temperature_of_the_mean_frequency_K": 441, "widest_gap_cm-1": 0, "zero_point_energy_meV_per_atom": 42.8, "vibrational_free_energy_meV_per_atom": {"50 K": 43, "100 K": 40, "200 K": 26, "298 K": 3, "600 K": -110, "1000 K": -317}, "vibrational_entropy_J_per_K_mol_atoms": {"50 K": 2.0, "100 K": 7.6, "200 K": 18.6, "298 K": 27.0, "600 K": 43.3, "1000 K": 55.8}, "isochoric_heat_capacity_J_per_K_mol_atoms": {"50 K": 4.7, "100 K": 11.9, "200 K": 19.5, "298 K": 22.2, "600 K": 24.2, "1000 K": 24.7}, "isochoric_specific_heat_at_298_K_J_per_g_K": 0.412, "mean_on_site_force_constant_N_per_m": {"Pr": 109, "Al": 116, "Si": 139}, "rms_displacement_along_one_axis_at_298_K_Å": {"Pr": 0.078, "Al": 0.089, "Si": 0.084}, "rms_displacement_along_one_axis_at_0_K_Å": {"Pr": 0.035, "Al": 0.054, "Si": 0.051}, "rms_displacement_by_axis_at_298_K_Å": {"Pr": {"c": 0.075, "perpendicular to c": 0.08}, "Al": {"c": 0.088, "perpendicular to c": 0.089}, "Si": {"c": 0.085, "perpendicular to c": 0.083}}}, "ground_state": {"method": "r²SCAN", "program": "our DFT code", "energy_above_hull_meV_per_atom": 19, "magnetic_order_without_4f_moments": "none"}, "notes_on_the_results": {"notes": ["The zone's boundary is listed only where a wave doubles the cell. The softest mode there has 69% of its kinetic energy on Pr and 23% on Si, and moves the atoms mostly perpendicular to c.", "The spectrum has no gap wider than 6 cm⁻¹."]}, "run_times": {"this_property": ["Our DFT code, r²SCAN single point, 90 runs: from 8 s (13 atoms, 576 k-points) to 16 min (78 atoms, 96 k-points) on 16 vCPUs, summing to 6.7 h.", "phonopy, phonon spectrum and thermal properties from given force constants (13 atoms): 2 s on 4 vCPUs (Intel Xeon).", "phonopy, phonon density of states from given force constants (13 atoms): 2 s on 4 vCPUs (Intel Xeon).", "phonopy, phonon dispersion from given force constants (13 atoms): 1 s on 4 vCPUs (Intel Xeon).", "Together these used 108 vCPU-hours."]}}